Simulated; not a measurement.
{"formula": "LaFeSi2", "space_group": "R-3m", "property": "plasma frequency and Fermi velocity", "method": {"name": "r²SCAN", "program": "The DFT code and BoltzTraP2 26.3.1", "known_error": "In our tests on 28 metals, its plasma frequencies missed the measured ones by 13% in the median and were mostly too high, most of all in the magnets Fe and FeSn, at 1.7 and 2.6 times the measured."}, "notes": ["BoltzTraP2 interpolated the bands from 1027 irreducible k-points. The sums over the Fermi surface are at 300 K, without spin–orbit coupling, averaged over magnetic domains. The plasma frequency is Drude's, unscreened. All electrons are taken to have one mean free path λ, which isn't calculated. Correlations that make electrons heavier are left out.", "These are the figures of the magnetic order that is given, and can change much with that order.", "The remaining notes are on the crystal's structure and ground state.", "r²SCAN puts the magnetic metals Cr, Fe and Co too low in energy beside many of their compounds, so one that has been made can seem unstable, most of all where that element is among its competing phases.", "r²SCAN can give a metal moments that are too large, or that the real one lacks, and can choose the wrong order."], "caution": "The crystal's structure or ground state is in some doubt; see the notes after the results.", "values": {"plasma_frequency_eV": 2.99, "rms_fermi_velocity_1e5_m_per_s": 3.6, "resistivity_times_mean_free_path_1e-16_ohm_m2": 21.2, "lowest_plasma_frequency_eV": 2.14, "highest_plasma_frequency_eV": 3.34, "resistivity_times_mean_free_path_along_best_axis_1e-16_ohm_m2": 17.5, "resistivity_times_mean_free_path_along_worst_axis_1e-16_ohm_m2": 36.4}, "structure": {"cell": {"a": 3.989, "c": 16.242}, "sites": [["La", "3a", 0, 0, 0], ["Fe", "3b", 0, 0, 0.5], ["Si", "6c", 0, 0, 0.204]], "relaxed_in": "r²SCAN", "starting_structure": "a calculated one from the Alexandria database"}, "ground_state": {"method": "r²SCAN", "program": "dft", "energy_above_hull_meV_per_atom": 43, "magnetic_order": "antiferromagnetic"}, "notes_on_the_results": {"notes": ["The plasma frequency is 3.34 eV in the ab plane and 2.14 along c, with a root mean square of 2.99. On their own k-mesh, these sums have 0.49 states per eV and atom at the Fermi level.", "The resistivity times λ is 17.5 × 10⁻¹⁶ Ω m² in the ab plane and 36.4 along c, with a harmonic mean of 21.2.", "The remaining notes are on the crystal's structure and ground state.", "Another structure of this formula, one from the Materials Project in space group Cmcm, lies 39 meV per atom below the crystal.", "A non-collinear magnetic order, of which none was calculated, is likely to be lower.", "In its magnetic order, a distortion strains the crystal by up to 1.7%, which is averaged out in the structure that is given."]}, "run_times": {"this_property": ["r²SCAN single point with band energies, 6 runs (8 atoms, 2,000 k-points, spin-polarised): from 33 s (bands at 513 k-points) to 76 s (bands at 320 k-points) on 16 vCPUs, summing to 5.7 min.", "BoltzTraP2, band interpolation and Boltzmann transport, 3 runs (8 atoms): from 5 s (12 bands, 145 irreducible k-points) to 8 s (14 bands, 1,027 irreducible k-points) on 4 vCPUs (AMD EPYC), summing to 18 s.", "Together these used 92 vCPU-minutes."]}}